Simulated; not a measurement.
{"formula": "InGeTe3", "space_group": "R-3", "property": "point defect", "of": {"defect": "interstitial H"}, "method": {"name": "r²SCAN+rVV10 supercell at one k-point, searched from several starting structures in PBEsol, corrected for its size, and set against HSE06's band edges", "program": "VASP 6.6.1, with our DFT code for the band edges and the permittivity, and pydefect 0.10.1 for the correction", "known_error": "Hydrogen's levels were 0.07 eV from measured ones on average in eight semiconductors; formation energies were 0.5 eV off for Schottky and Frenkel pairs, nearly all in halides, and a like calculation of neutral oxygen vacancies was 0.8 eV off."}, "notes": ["Charges from +1 to −1 were calculated, in a supercell of 50 atoms whose images lie 10.9 Å apart. There, at one mean-value k-point, away from Γ, VASP relaxed twelve defect structures with PBEsol, and then, with r²SCAN+rVV10, the best at each charge that the defect held. A relaxation stops, often at its first step in the second functional, once it is predicted to gain under 4 meV more in the first or 8 meV in the second, and that gain is counted. One that runs out of steps may have up to 50 meV left. The size correction (after Kumagai and Oba) uses a static permittivity of 10 to 22 by axis.", "H₂ is taken as no richer than at 1000 K and 1 bar, and all else is at 0 K.", "Only its likeliest places were calculated, so a lower one may have been missed. Only the nearest neighbours are listed, so longer bonds may be left out.", "The remaining notes are on the crystal's structure and ground state.", "Without spin–orbit coupling, a narrow gap in r²SCAN+rVV10 of a compound of Sb, Te, Hg or Tl can be too wide as well as too narrow.", "With spin–orbit coupling a gap in r²SCAN+rVV10 is usually too narrow, so it needn't be nearer the real one than the gap without."], "values": {"host_band_gap_eV": 1.15, "stable_charges": [1, -1], "transition_levels": [{"charges": "+1/-1", "above_valence_band_eV": 0.89, "below_conduction_band_eV": 0.26}], "formation_energy_with_fermi_level_at_valence_band_top_eV": {"+1": 0.81, "-1": 2.58}, "formation_energy_with_fermi_level_in_mid_gap_eV": 1.38, "growth_for_these_energies": {"favours_the_defect": "most", "chemical_potentials_from_elements_at_0_K_eV": {"H": -0.71}, "in_equilibrium_with": ["H₂ gas at 1000 K and 1 bar"]}}, "structure": {"cell": {"a": 7.144, "c": 21.591}, "sites": [["In", "6c", 0, 0, 0.1664], ["Ge", "6c", 0, 0, 0.4442], ["Te", "18f", 0.0012, 0.348, 0.4119]], "relaxed_in": "r²SCAN+rVV10", "starting_structure": "a calculated one from the Open Quantum Materials Database"}, "ground_state": {"method": "r²SCAN+rVV10", "program": "our DFT code", "energy_above_hull_meV_per_atom": 0, "magnetic_order": "none"}, "notes_on_the_results": {"notes": ["Aligned by the mean electrostatic potential, HSE06's valence-band top lies 0.18 eV below r²SCAN+rVV10's, and its conduction-band bottom 0.11 eV above r²SCAN+rVV10's, whose gap is 0.85 eV with the supercell's settings. These values leave out spin–orbit coupling, which narrows the ground state's gap by 0.16 eV. Unless it is said below, a deep level stays put while those edges move, so its depth changes by that edge's shift.", "The level (+1/−1) takes more than one electron at once (negative U), and there the charge 0 lies 0.25 eV higher by a hydrogen-like estimate.", "At a charge of +1, it has 2 Te at 1.87 to 2.03 Å. At a charge of −1, it has 1 Ge at 1.59 Å, and one Ge atom has moved 0.7 Å towards it."]}, "run_times": {"this_property": ["Our DFT code, r²SCAN single point, 2 runs (10 atoms): 7 s (50 k-points) and 13 s (128 k-points) on 4 vCPUs (AMD EPYC).", "Our DFT code, r²SCAN single point with band energies, 2 runs (10 atoms, 81 k-points): 7 s (bands at 60 k-points) and 8 s (bands at 88 k-points) on 16 vCPUs (AMD EPYC).", "Our DFT code, r²SCAN single point with band energies, 5 runs (10 atoms): from 10 s (81 k-points, bands at 7 k-points) to 23 s (81 k-points, bands at 19 k-points) on 4 vCPUs, summing to 69 s.", "Our DFT code, HSE06 single point with band energies (10 atoms, 4×4×4 k-mesh, bands at 3 k-points): 1.7 min on 16 vCPUs (AMD EPYC).", "Our DFT code, r²SCAN DFPT Γ-point phonons, permittivity and Born charges with their ground state (10 atoms, 81 k-points, 9×9×9 k-mesh for the density and further k-points of its own for the field's response): 2.8 min on 16 vCPUs (AMD EPYC).", "pydefect, finite-size charge corrections, 12 runs: 2 to 3 s each on 4 vCPUs (AMD EPYC), summing to 26 s.", "Its runs, timed or not, include those on the perfect crystal, and any on an element, but not those behind its hull of competing phases."]}}